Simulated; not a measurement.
{"formula": "BaCuSi4O10", "space_group": "P4/ncc", "property": "shifts of the vibrations at Γ with pressure", "method": {"name": "harmonic modes at Γ, from force constants by displacements in r²SCAN, in cells with 2% less and more volume, with the shape and atoms relaxed, in the same magnetic order", "program": "The DFT code, with our own scripts for the modes and their slopes", "known_error": "We haven't tested a magnet's slopes against measurement, but in 14 insulators without moments, half of 62 measured slopes, all under 10 cm⁻¹ per GPa, were met within 0.4."}, "notes": ["A Grüneisen parameter is −d ln ν/d ln V, and a slope is that times the frequency over the bulk modulus, both at zero pressure and 0 K.", "Under 50 cm⁻¹ neither a Grüneisen parameter nor a slope counts as a value, since a small error in the forces can change them much.", "In our tests, two codes' Grüneisen parameters differed by up to 0.15 for lines above 170 cm⁻¹, and mostly by up to 0.4 for those from 90 to 150, and none under 90 was compared. For a line near 90 cm⁻¹ that pressure softens fast, they were −5.9 and −4.4.", "Polar modes are taken at their transverse frequencies.", "The remaining notes are on the crystal's structure and ground state.", "r²SCAN can choose the wrong magnetic order, or give one to a crystal that really has none."], "caution": "Some of these results are doubtful; see the notes after them.", "values": {"highest_mode_slope_cm-1_per_GPa": 7.8, "highest_mode_gruneisen_parameter": 0.53, "least_gruneisen_parameter_of_modes_from_50_cm-1": -9.9, "modes": [{"frequency_cm-1": 29, "symmetry": "A2u", "allowed_in": "infrared", "gruneisen_parameter": null, "slope_cm-1_per_GPa": null, "kinetic_energy_and_motion": "O 78%"}, {"frequency_cm-1": 31, "symmetry": "Eg", "allowed_in": "Raman", "gruneisen_parameter": null, "slope_cm-1_per_GPa": null, "kinetic_energy_and_motion": "O 45%, Si 26%, Ba 19%"}, {"frequency_cm-1": 33, "symmetry": "B2g", "allowed_in": "Raman", "gruneisen_parameter": null, "slope_cm-1_per_GPa": null, "kinetic_energy_and_motion": "O 98%"}, {"frequency_cm-1": 37, "symmetry": "B2u", "allowed_in": "neither Raman nor infrared", "gruneisen_parameter": null, "slope_cm-1_per_GPa": null, "kinetic_energy_and_motion": "O 100%"}, {"frequency_cm-1": 42, "symmetry": "Eu", "allowed_in": "infrared", "gruneisen_parameter": null, "slope_cm-1_per_GPa": null, "kinetic_energy_and_motion": "O 48%, Ba 39%"}, {"frequency_cm-1": 52, "symmetry": "B1g", "allowed_in": "Raman", "gruneisen_parameter": -7.9, "slope_cm-1_per_GPa": -4.6, "kinetic_energy_and_motion": "O 60%, Ba 27%"}, {"frequency_cm-1": 60, "symmetry": "B1u", "allowed_in": "neither Raman nor infrared", "gruneisen_parameter": -9.9, "slope_cm-1_per_GPa": -6.7, "kinetic_energy_and_motion": "O 86%"}, {"frequency_cm-1": 60, "symmetry": "Eg", "allowed_in": "Raman", "gruneisen_parameter": -4.5, "slope_cm-1_per_GPa": -3.1, "kinetic_energy_and_motion": "Ba 46%, O 37%, Si 17%"}, {"frequency_cm-1": 64, "symmetry": "A2g", "allowed_in": "neither Raman nor infrared", "gruneisen_parameter": -4.9, "slope_cm-1_per_GPa": -3.6, "kinetic_energy_and_motion": "O 69%, Cu 23%"}, {"frequency_cm-1": 73, "symmetry": "Eu", "allowed_in": "infrared", "gruneisen_parameter": -0.7, "slope_cm-1_per_GPa": -0.6, "kinetic_energy_and_motion": "O 37%, Ba 37%"}, {"frequency_cm-1": 80, "symmetry": "Eu", "allowed_in": "infrared", "gruneisen_parameter": -4.1, "slope_cm-1_per_GPa": -3.7, "kinetic_energy_and_motion": "O 78%"}, {"frequency_cm-1": 85, "symmetry": "A1u", "allowed_in": "neither Raman nor infrared", "gruneisen_parameter": -2.5, "slope_cm-1_per_GPa": -2.4, "kinetic_energy_and_motion": "O 58%, Si 22%, Ba 15%"}, {"frequency_cm-1": 87, "symmetry": "Eg", "allowed_in": "Raman", "gruneisen_parameter": 2.2, "slope_cm-1_per_GPa": 2.2, "kinetic_energy_and_motion": "O 43%, Ba 30%, Si 16%"}, {"frequency_cm-1": 92, "symmetry": "A2g", "allowed_in": "neither Raman nor infrared", "gruneisen_parameter": 2.1, "slope_cm-1_per_GPa": 2.2, "kinetic_energy_and_motion": "O 59%, Si 31%"}, {"frequency_cm-1": 95, "symmetry": "Eg", "allowed_in": "Raman", "gruneisen_parameter": -1.4, "slope_cm-1_per_GPa": -1.6, "kinetic_energy_and_motion": "O 79%"}, {"frequency_cm-1": 96, "symmetry": "B2g", "allowed_in": "Raman", "gruneisen_parameter": 1.2, "slope_cm-1_per_GPa": 1.3, "kinetic_energy_and_motion": "Ba 80%, O 17%"}, {"frequency_cm-1": 98, "symmetry": "Eg", "allowed_in": "Raman", "gruneisen_parameter": 2.4, "slope_cm-1_per_GPa": 2.7, "kinetic_energy_and_motion": "Ba 76%"}, {"frequency_cm-1": 101, "symmetry": "Eu", "allowed_in": "infrared", "gruneisen_parameter": 3.6, "slope_cm-1_per_GPa": 4.1, "kinetic_energy_and_motion": "Ba 59%, O 27%"}, {"frequency_cm-1": 106, "symmetry": "A1g", "allowed_in": "Raman", "gruneisen_parameter": -0.6, "slope_cm-1_per_GPa": -0.7, "kinetic_energy_and_motion": "O 64%, Si 26%"}, {"frequency_cm-1": 117, "symmetry": "B1g", "allowed_in": "Raman", "gruneisen_parameter": 2.2, "slope_cm-1_per_GPa": 2.9, "kinetic_energy_and_motion": "O 58%, Ba 39%"}, {"frequency_cm-1": 118, "symmetry": "B1u", "allowed_in": "neither Raman nor infrared", "gruneisen_parameter": -1.0, "slope_cm-1_per_GPa": -1.3, "kinetic_energy_and_motion": "O 91%"}, {"frequency_cm-1": 122, "symmetry": "B1g", "allowed_in": "Raman", "gruneisen_parameter": -0.4, "slope_cm-1_per_GPa": -0.6, "kinetic_energy_and_motion": "O 57%, Ba 33%"}, {"frequency_cm-1": 133, "symmetry": "A1u", "allowed_in": "neither Raman nor infrared", "gruneisen_parameter": 1.0, "slope_cm-1_per_GPa": 1.5, "kinetic_energy_and_motion": "Ba 53%, Cu 38%"}, {"frequency_cm-1": 133, "symmetry": "Eg", "allowed_in": "Raman", "gruneisen_parameter": 1.8, "slope_cm-1_per_GPa": 2.7, "kinetic_energy_and_motion": "O 40%, Cu 26%, Ba 17%"}, {"frequency_cm-1": 134, "symmetry": "Eu", "allowed_in": "infrared", "gruneisen_parameter": 1.8, "slope_cm-1_per_GPa": 2.8, "kinetic_energy_and_motion": "O 38%, Ba 25%, Cu 22%"}, {"frequency_cm-1": 134, "symmetry": "A2u", "allowed_in": "infrared", "gruneisen_parameter": 2.8, "slope_cm-1_per_GPa": 4.2, "kinetic_energy_and_motion": "Ba 53%, O 35%"}, {"frequency_cm-1": 136, "symmetry": "B2u", "allowed_in": "neither Raman nor infrared", "gruneisen_parameter": 1.5, "slope_cm-1_per_GPa": 2.3, "kinetic_energy_and_motion": "O 90%"}, {"frequency_cm-1": 144, "symmetry": "B2g", "allowed_in": "Raman", "gruneisen_parameter": 3.0, "slope_cm-1_per_GPa": 4.9, "kinetic_energy_and_motion": "O 75%, Ba 17%"}, {"frequency_cm-1": 149, "symmetry": "A1g", "allowed_in": "Raman", "gruneisen_parameter": -0.2, "slope_cm-1_per_GPa": -0.4, "kinetic_energy_and_motion": "Cu 84%"}, {"frequency_cm-1": 156, "symmetry": "A1u", "allowed_in": "neither Raman nor infrared", "gruneisen_parameter": 0.5, "slope_cm-1_per_GPa": 0.8, "kinetic_energy_and_motion": "Cu 50%, Ba 29%"}, {"frequency_cm-1": 171, "symmetry": "A2u", "allowed_in": "infrared", "gruneisen_parameter": -0.4, "slope_cm-1_per_GPa": -0.8, "kinetic_energy_and_motion": "Cu 57%, O 31%"}, {"frequency_cm-1": 173, "symmetry": "A2g", "allowed_in": "neither Raman nor infrared", "gruneisen_parameter": -0.41, "slope_cm-1_per_GPa": -0.8, "kinetic_energy_and_motion": "Cu 45%, O 40%"}, {"frequency_cm-1": 199, "symmetry": "A2g", "allowed_in": "neither Raman nor infrared", "gruneisen_parameter": -0.25, "slope_cm-1_per_GPa": -0.6, "kinetic_energy_and_motion": "O 60%, Cu 20%, Si 19%"}, {"frequency_cm-1": 209, "symmetry": "A2u", "allowed_in": "infrared", "gruneisen_parameter": 0.44, "slope_cm-1_per_GPa": 1.1, "kinetic_energy_and_motion": "O 59%, Si 16%"}, {"frequency_cm-1": 215, "symmetry": "B1u", "allowed_in": "neither Raman nor infrared", "gruneisen_parameter": 0.5, "slope_cm-1_per_GPa": 1.2, "kinetic_energy_and_motion": "O 55%, Si 45%"}, {"frequency_cm-1": 220, "symmetry": "B1g", "allowed_in": "Raman", "gruneisen_parameter": 0.69, "slope_cm-1_per_GPa": 1.7, "kinetic_energy_and_motion": "O 52%, Si 47%"}, {"frequency_cm-1": 227, "symmetry": "A1u", "allowed_in": "neither Raman nor infrared", "gruneisen_parameter": -0.49, "slope_cm-1_per_GPa": -1.3, "kinetic_energy_and_motion": "O 92%"}, {"frequency_cm-1": 231, "symmetry": "Eu", "allowed_in": "infrared", "gruneisen_parameter": 0.24, "slope_cm-1_per_GPa": 0.6, "kinetic_energy_and_motion": "O 54%, Cu 30%, Si 16%"}, {"frequency_cm-1": 233, "symmetry": "Eg", "allowed_in": "Raman", "gruneisen_parameter": 0.37, "slope_cm-1_per_GPa": 1.0, "kinetic_energy_and_motion": "O 48%, Cu 35%, Si 17%"}, {"frequency_cm-1": 233, "symmetry": "A1g", "allowed_in": "Raman", "gruneisen_parameter": -0.34, "slope_cm-1_per_GPa": -0.9, "kinetic_energy_and_motion": "O 95%"}, {"frequency_cm-1": 245, "symmetry": "Eu", "allowed_in": "infrared", "gruneisen_parameter": 0.27, "slope_cm-1_per_GPa": 0.8, "kinetic_energy_and_motion": "O 50%, Cu 38%"}, {"frequency_cm-1": 246, "symmetry": "Eg", "allowed_in": "Raman", "gruneisen_parameter": 0.29, "slope_cm-1_per_GPa": 0.8, "kinetic_energy_and_motion": "O 53%, Cu 34%"}, {"frequency_cm-1": 282, "symmetry": "B2u", "allowed_in": "neither Raman nor infrared", "gruneisen_parameter": 0.27, "slope_cm-1_per_GPa": 0.9, "kinetic_energy_and_motion": "O 95%"}, {"frequency_cm-1": 285, "symmetry": "Eu", "allowed_in": "infrared", "gruneisen_parameter": 0.07, "slope_cm-1_per_GPa": 0.2, "kinetic_energy_and_motion": "O 81%, Cu 16%"}, {"frequency_cm-1": 287, "symmetry": "Eg", "allowed_in": "Raman", "gruneisen_parameter": -0.23, "slope_cm-1_per_GPa": -0.8, "kinetic_energy_and_motion": "O 94%"}, {"frequency_cm-1": 289, "symmetry": "Eu", "allowed_in": "infrared", "gruneisen_parameter": -0.04, "slope_cm-1_per_GPa": -0.1, "kinetic_energy_and_motion": "O 84%"}, {"frequency_cm-1": 300, "symmetry": "Eg", "allowed_in": "Raman", "gruneisen_parameter": 0.41, "slope_cm-1_per_GPa": 1.4, "kinetic_energy_and_motion": "O 76%, Cu 18%"}, {"frequency_cm-1": 303, "symmetry": "B2g", "allowed_in": "Raman", "gruneisen_parameter": 0.55, "slope_cm-1_per_GPa": 1.9, "kinetic_energy_and_motion": "O 94%"}, {"frequency_cm-1": 315, "symmetry": "Eu", "allowed_in": "infrared", "gruneisen_parameter": 0.54, "slope_cm-1_per_GPa": 1.9, "kinetic_energy_and_motion": "O 87%"}, {"frequency_cm-1": 318, "symmetry": "B1u", "allowed_in": "neither Raman nor infrared", "gruneisen_parameter": 0.56, "slope_cm-1_per_GPa": 2.0, "kinetic_energy_and_motion": "O 97%"}, {"frequency_cm-1": 318, "symmetry": "Eg", "allowed_in": "Raman", "gruneisen_parameter": 0.68, "slope_cm-1_per_GPa": 2.5, "kinetic_energy_and_motion": "O 89%"}, {"frequency_cm-1": 321, "symmetry": "B1g", "allowed_in": "Raman", "gruneisen_parameter": 0.65, "slope_cm-1_per_GPa": 2.4, "kinetic_energy_and_motion": "O 97%"}, {"frequency_cm-1": 324, "symmetry": "B2u", "allowed_in": "neither Raman nor infrared", "gruneisen_parameter": 0.09, "slope_cm-1_per_GPa": 0.3, "kinetic_energy_and_motion": "Si 63%, O 37%"}, {"frequency_cm-1": 325, "symmetry": "B2g", "allowed_in": "Raman", "gruneisen_parameter": 0.28, "slope_cm-1_per_GPa": 1.0, "kinetic_energy_and_motion": "Si 63%, O 37%"}, {"frequency_cm-1": 331, "symmetry": "Eu", "allowed_in": "infrared", "gruneisen_parameter": 0.28, "slope_cm-1_per_GPa": 1.1, "kinetic_energy_and_motion": "O 82%"}, {"frequency_cm-1": 333, "symmetry": "Eg", "allowed_in": "Raman", "gruneisen_parameter": 0.3, "slope_cm-1_per_GPa": 1.1, "kinetic_energy_and_motion": "O 81%"}, {"frequency_cm-1": 345, "symmetry": "A1g", "allowed_in": "Raman", "gruneisen_parameter": 0.41, "slope_cm-1_per_GPa": 1.6, "kinetic_energy_and_motion": "O 90%"}, {"frequency_cm-1": 347, "symmetry": "A1u", "allowed_in": "neither Raman nor infrared", "gruneisen_parameter": 0.43, "slope_cm-1_per_GPa": 1.7, "kinetic_energy_and_motion": "O 90%"}, {"frequency_cm-1": 352, "symmetry": "A2u", "allowed_in": "infrared", "gruneisen_parameter": 0.1, "slope_cm-1_per_GPa": 0.4, "kinetic_energy_and_motion": "O 52%, Si 48%"}, {"frequency_cm-1": 357, "symmetry": "A2g", "allowed_in": "neither Raman nor infrared", "gruneisen_parameter": 0.14, "slope_cm-1_per_GPa": 0.6, "kinetic_energy_and_motion": "O 53%, Si 46%"}, {"frequency_cm-1": 369, "symmetry": "B1g", "allowed_in": "Raman", "gruneisen_parameter": 0.08, "slope_cm-1_per_GPa": 0.3, "kinetic_energy_and_motion": "O 80%, Si 20%"}, {"frequency_cm-1": 373, "symmetry": "A1g", "allowed_in": "Raman", "gruneisen_parameter": 0.15, "slope_cm-1_per_GPa": 0.6, "kinetic_energy_and_motion": "O 67%, Si 32%"}, {"frequency_cm-1": 373, "symmetry": "A1u", "allowed_in": "neither Raman nor infrared", "gruneisen_parameter": 0.13, "slope_cm-1_per_GPa": 0.5, "kinetic_energy_and_motion": "O 64%, Si 33%"}, {"frequency_cm-1": 373, "symmetry": "B1u", "allowed_in": "neither Raman nor infrared", "gruneisen_parameter": -0.14, "slope_cm-1_per_GPa": -0.6, "kinetic_energy_and_motion": "O 73%, Si 27%"}, {"frequency_cm-1": 382, "symmetry": "B1u", "allowed_in": "neither Raman nor infrared", "gruneisen_parameter": 0.29, "slope_cm-1_per_GPa": 1.3, "kinetic_energy_and_motion": "O 64%, Si 36%"}, {"frequency_cm-1": 383, "symmetry": "B1g", "allowed_in": "Raman", "gruneisen_parameter": 0.27, "slope_cm-1_per_GPa": 1.2, "kinetic_energy_and_motion": "O 70%, Si 30%"}, {"frequency_cm-1": 387, "symmetry": "Eu", "allowed_in": "infrared", "gruneisen_parameter": 0.6, "slope_cm-1_per_GPa": 2.6, "kinetic_energy_and_motion": "O 81%"}, {"frequency_cm-1": 388, "symmetry": "Eg", "allowed_in": "Raman", "gruneisen_parameter": 0.59, "slope_cm-1_per_GPa": 2.6, "kinetic_energy_and_motion": "O 80%"}, {"frequency_cm-1": 394, "symmetry": "B2g", "allowed_in": "Raman", "gruneisen_parameter": 1.05, "slope_cm-1_per_GPa": 4.7, "kinetic_energy_and_motion": "O 94%"}, {"frequency_cm-1": 403, "symmetry": "B2u", "allowed_in": "neither Raman nor infrared", "gruneisen_parameter": 0.78, "slope_cm-1_per_GPa": 3.5, "kinetic_energy_and_motion": "O 95%"}, {"frequency_cm-1": 415, "symmetry": "B2g", "allowed_in": "Raman", "gruneisen_parameter": 0.36, "slope_cm-1_per_GPa": 1.7, "kinetic_energy_and_motion": "O 99%"}, {"frequency_cm-1": 415, "symmetry": "Eu", "allowed_in": "infrared", "gruneisen_parameter": 0.52, "slope_cm-1_per_GPa": 2.5, "kinetic_energy_and_motion": "O 80%, Si 16%"}, {"frequency_cm-1": 416, "symmetry": "Eg", "allowed_in": "Raman", "gruneisen_parameter": 0.53, "slope_cm-1_per_GPa": 2.5, "kinetic_energy_and_motion": "O 80%, Si 16%"}, {"frequency_cm-1": 418, "symmetry": "A2u", "allowed_in": "infrared", "gruneisen_parameter": 0.04, "slope_cm-1_per_GPa": 0.2, "kinetic_energy_and_motion": "O 89%"}, {"frequency_cm-1": 418, "symmetry": "A1u", "allowed_in": "neither Raman nor infrared", "gruneisen_parameter": 0.35, "slope_cm-1_per_GPa": 1.7, "kinetic_energy_and_motion": "O 66%, Si 33%"}, {"frequency_cm-1": 419, "symmetry": "A1g", "allowed_in": "Raman", "gruneisen_parameter": 0.32, "slope_cm-1_per_GPa": 1.5, "kinetic_energy_and_motion": "O 65%, Si 34%"}, {"frequency_cm-1": 419, "symmetry": "A2g", "allowed_in": "neither Raman nor infrared", "gruneisen_parameter": 0.08, "slope_cm-1_per_GPa": 0.4, "kinetic_energy_and_motion": "O 90%"}, {"frequency_cm-1": 422, "symmetry": "Eu", "allowed_in": "infrared", "gruneisen_parameter": 0.24, "slope_cm-1_per_GPa": 1.2, "kinetic_energy_and_motion": "O 72%, Si 24%"}, {"frequency_cm-1": 425, "symmetry": "Eg", "allowed_in": "Raman", "gruneisen_parameter": 0.26, "slope_cm-1_per_GPa": 1.2, "kinetic_energy_and_motion": "O 72%, Si 24%"}, {"frequency_cm-1": 427, "symmetry": "B2u", "allowed_in": "neither Raman nor infrared", "gruneisen_parameter": 0.66, "slope_cm-1_per_GPa": 3.2, "kinetic_energy_and_motion": "O 95%"}, {"frequency_cm-1": 441, "symmetry": "B1g", "allowed_in": "Raman", "gruneisen_parameter": 0.73, "slope_cm-1_per_GPa": 3.6, "kinetic_energy_and_motion": "O 71%, Si 29%"}, {"frequency_cm-1": 446, "symmetry": "B1u", "allowed_in": "neither Raman nor infrared", "gruneisen_parameter": 0.78, "slope_cm-1_per_GPa": 4.0, "kinetic_energy_and_motion": "O 76%, Si 24%"}, {"frequency_cm-1": 456, "symmetry": "A1g", "allowed_in": "Raman", "gruneisen_parameter": 0.6, "slope_cm-1_per_GPa": 3.1, "kinetic_energy_and_motion": "O 93%"}, {"frequency_cm-1": 459, "symmetry": "A1u", "allowed_in": "neither Raman nor infrared", "gruneisen_parameter": 0.6, "slope_cm-1_per_GPa": 3.1, "kinetic_energy_and_motion": "O 93%"}, {"frequency_cm-1": 460, "symmetry": "Eu", "allowed_in": "infrared", "gruneisen_parameter": 0.49, "slope_cm-1_per_GPa": 2.5, "kinetic_energy_and_motion": "O 65%, Si 29%"}, {"frequency_cm-1": 463, "symmetry": "Eg", "allowed_in": "Raman", "gruneisen_parameter": 0.52, "slope_cm-1_per_GPa": 2.7, "kinetic_energy_and_motion": "O 65%, Si 29%"}, {"frequency_cm-1": 472, "symmetry": "A2g", "allowed_in": "neither Raman nor infrared", "gruneisen_parameter": 0.75, "slope_cm-1_per_GPa": 4.0, "kinetic_energy_and_motion": "O 90%"}, {"frequency_cm-1": 473, "symmetry": "A2u", "allowed_in": "infrared", "gruneisen_parameter": 0.78, "slope_cm-1_per_GPa": 4.2, "kinetic_energy_and_motion": "O 89%"}, {"frequency_cm-1": 511, "symmetry": "Eu", "allowed_in": "infrared", "gruneisen_parameter": 0.72, "slope_cm-1_per_GPa": 4.2, "kinetic_energy_and_motion": "O 61%, Si 28%"}, {"frequency_cm-1": 520, "symmetry": "Eg", "allowed_in": "Raman", "gruneisen_parameter": 0.81, "slope_cm-1_per_GPa": 4.8, "kinetic_energy_and_motion": "O 61%, Si 27%"}, {"frequency_cm-1": 535, "symmetry": "A2u", "allowed_in": "infrared", "gruneisen_parameter": 0.3, "slope_cm-1_per_GPa": 1.8, "kinetic_energy_and_motion": "O 74%, Si 26%"}, {"frequency_cm-1": 550, "symmetry": "A1u", "allowed_in": "neither Raman nor infrared", "gruneisen_parameter": 0.53, "slope_cm-1_per_GPa": 3.3, "kinetic_energy_and_motion": "O 57%, Si 43%"}, {"frequency_cm-1": 553, "symmetry": "A1g", "allowed_in": "Raman", "gruneisen_parameter": 0.56, "slope_cm-1_per_GPa": 3.5, "kinetic_energy_and_motion": "O 58%, Si 42%"}, {"frequency_cm-1": 565, "symmetry": "A2g", "allowed_in": "neither Raman nor infrared", "gruneisen_parameter": 0.43, "slope_cm-1_per_GPa": 2.8, "kinetic_energy_and_motion": "O 59%, Si 41%"}, {"frequency_cm-1": 577, "symmetry": "A2u", "allowed_in": "infrared", "gruneisen_parameter": 0.2, "slope_cm-1_per_GPa": 1.3, "kinetic_energy_and_motion": "Si 61%, O 38%"}, {"frequency_cm-1": 588, "symmetry": "Eu", "allowed_in": "infrared", "gruneisen_parameter": 0.58, "slope_cm-1_per_GPa": 3.9, "kinetic_energy_and_motion": "Si 61%, O 35%"}, {"frequency_cm-1": 590, "symmetry": "Eg", "allowed_in": "Raman", "gruneisen_parameter": 0.62, "slope_cm-1_per_GPa": 4.2, "kinetic_energy_and_motion": "Si 60%, O 36%"}, {"frequency_cm-1": 609, "symmetry": "A2g", "allowed_in": "neither Raman nor infrared", "gruneisen_parameter": 0.28, "slope_cm-1_per_GPa": 1.9, "kinetic_energy_and_motion": "O 61%, Si 38%"}, {"frequency_cm-1": 652, "symmetry": "Eu", "allowed_in": "infrared", "gruneisen_parameter": 0.42, "slope_cm-1_per_GPa": 3.1, "kinetic_energy_and_motion": "Si 71%, O 28%"}, {"frequency_cm-1": 653, "symmetry": "B2u", "allowed_in": "neither Raman nor infrared", "gruneisen_parameter": 0.36, "slope_cm-1_per_GPa": 2.7, "kinetic_energy_and_motion": "Si 76%, O 24%"}, {"frequency_cm-1": 653, "symmetry": "Eg", "allowed_in": "Raman", "gruneisen_parameter": 0.42, "slope_cm-1_per_GPa": 3.1, "kinetic_energy_and_motion": "Si 71%, O 28%"}, {"frequency_cm-1": 653, "symmetry": "B2g", "allowed_in": "Raman", "gruneisen_parameter": 0.37, "slope_cm-1_per_GPa": 2.7, "kinetic_energy_and_motion": "Si 75%, O 25%"}, {"frequency_cm-1": 752, "symmetry": "Eu", "allowed_in": "infrared", "gruneisen_parameter": 0.34, "slope_cm-1_per_GPa": 2.9, "kinetic_energy_and_motion": "Si 88%"}, {"frequency_cm-1": 752, "symmetry": "Eg", "allowed_in": "Raman", "gruneisen_parameter": 0.34, "slope_cm-1_per_GPa": 2.9, "kinetic_energy_and_motion": "Si 88%"}, {"frequency_cm-1": 752, "symmetry": "B1g", "allowed_in": "Raman", "gruneisen_parameter": 0.41, "slope_cm-1_per_GPa": 3.5, "kinetic_energy_and_motion": "Si 85%; stretches Si–O"}, {"frequency_cm-1": 764, "symmetry": "B1u", "allowed_in": "neither Raman nor infrared", "gruneisen_parameter": 0.47, "slope_cm-1_per_GPa": 4.1, "kinetic_energy_and_motion": "Si 82%, O 18%; stretches Si–O"}, {"frequency_cm-1": 764, "symmetry": "B2g", "allowed_in": "Raman", "gruneisen_parameter": 0.38, "slope_cm-1_per_GPa": 3.3, "kinetic_energy_and_motion": "Si 83%, O 17%; stretches Si–O"}, {"frequency_cm-1": 776, "symmetry": "B2u", "allowed_in": "neither Raman nor infrared", "gruneisen_parameter": 0.45, "slope_cm-1_per_GPa": 4.0, "kinetic_energy_and_motion": "Si 80%, O 20%; stretches Si–O"}, {"frequency_cm-1": 782, "symmetry": "A1g", "allowed_in": "Raman", "gruneisen_parameter": 0.3, "slope_cm-1_per_GPa": 2.7, "kinetic_energy_and_motion": "Si 83%, O 17%"}, {"frequency_cm-1": 789, "symmetry": "A1u", "allowed_in": "neither Raman nor infrared", "gruneisen_parameter": 0.33, "slope_cm-1_per_GPa": 3.0, "kinetic_energy_and_motion": "Si 83%, O 16%"}, {"frequency_cm-1": 970, "symmetry": "B1g", "allowed_in": "Raman", "gruneisen_parameter": 0.65, "slope_cm-1_per_GPa": 7.1, "kinetic_energy_and_motion": "O 71%, Si 29%; stretches Si–O"}, {"frequency_cm-1": 971, "symmetry": "B1u", "allowed_in": "neither Raman nor infrared", "gruneisen_parameter": 0.65, "slope_cm-1_per_GPa": 7.2, "kinetic_energy_and_motion": "O 71%, Si 29%; stretches Si–O"}, {"frequency_cm-1": 994, "symmetry": "B2u", "allowed_in": "neither Raman nor infrared", "gruneisen_parameter": 0.65, "slope_cm-1_per_GPa": 7.3, "kinetic_energy_and_motion": "O 59%, Si 41%; stretches Si–O"}, {"frequency_cm-1": 994, "symmetry": "B2g", "allowed_in": "Raman", "gruneisen_parameter": 0.66, "slope_cm-1_per_GPa": 7.4, "kinetic_energy_and_motion": "O 59%, Si 41%; stretches Si–O"}, {"frequency_cm-1": 1000, "symmetry": "Eu", "allowed_in": "infrared", "gruneisen_parameter": 0.65, "slope_cm-1_per_GPa": 7.4, "kinetic_energy_and_motion": "O 64%, Si 36%; stretches Si–O"}, {"frequency_cm-1": 1000, "symmetry": "Eg", "allowed_in": "Raman", "gruneisen_parameter": 0.64, "slope_cm-1_per_GPa": 7.3, "kinetic_energy_and_motion": "O 64%, Si 35%; stretches Si–O"}, {"frequency_cm-1": 1010, "symmetry": "Eu", "allowed_in": "infrared", "gruneisen_parameter": 0.67, "slope_cm-1_per_GPa": 7.6, "kinetic_energy_and_motion": "O 62%, Si 38%; stretches Si–O"}, {"frequency_cm-1": 1012, "symmetry": "Eg", "allowed_in": "Raman", "gruneisen_parameter": 0.66, "slope_cm-1_per_GPa": 7.6, "kinetic_energy_and_motion": "O 61%, Si 39%; stretches Si–O"}, {"frequency_cm-1": 1027, "symmetry": "A2u", "allowed_in": "infrared", "gruneisen_parameter": 0.72, "slope_cm-1_per_GPa": 8.3, "kinetic_energy_and_motion": "O 78%, Si 22%; stretches Si–O"}, {"frequency_cm-1": 1028, "symmetry": "A2g", "allowed_in": "neither Raman nor infrared", "gruneisen_parameter": 0.71, "slope_cm-1_per_GPa": 8.3, "kinetic_energy_and_motion": "O 79%, Si 21%; stretches Si–O"}, {"frequency_cm-1": 1029, "symmetry": "A1g", "allowed_in": "Raman", "gruneisen_parameter": 0.72, "slope_cm-1_per_GPa": 8.4, "kinetic_energy_and_motion": "O 79%, Si 21%; stretches Si–O"}, {"frequency_cm-1": 1029, "symmetry": "A1u", "allowed_in": "neither Raman nor infrared", "gruneisen_parameter": 0.72, "slope_cm-1_per_GPa": 8.4, "kinetic_energy_and_motion": "O 79%, Si 21%; stretches Si–O"}, {"frequency_cm-1": 1059, "symmetry": "Eg", "allowed_in": "Raman", "gruneisen_parameter": 0.67, "slope_cm-1_per_GPa": 8.1, "kinetic_energy_and_motion": "O 80%, Si 20%; stretches Si–O"}, {"frequency_cm-1": 1059, "symmetry": "Eu", "allowed_in": "infrared", "gruneisen_parameter": 0.67, "slope_cm-1_per_GPa": 8.1, "kinetic_energy_and_motion": "O 80%, Si 20%; stretches Si–O"}, {"frequency_cm-1": 1061, "symmetry": "B1g", "allowed_in": "Raman", "gruneisen_parameter": 0.63, "slope_cm-1_per_GPa": 7.6, "kinetic_energy_and_motion": "O 83%, Si 17%; stretches Si–O"}, {"frequency_cm-1": 1061, "symmetry": "B1u", "allowed_in": "neither Raman nor infrared", "gruneisen_parameter": 0.63, "slope_cm-1_per_GPa": 7.6, "kinetic_energy_and_motion": "O 83%, Si 17%; stretches Si–O"}, {"frequency_cm-1": 1078, "symmetry": "A2g", "allowed_in": "neither Raman nor infrared", "gruneisen_parameter": 0.57, "slope_cm-1_per_GPa": 7.0, "kinetic_energy_and_motion": "O 67%, Si 33%; stretches Si–O"}, {"frequency_cm-1": 1079, "symmetry": "A2u", "allowed_in": "infrared", "gruneisen_parameter": 0.63, "slope_cm-1_per_GPa": 7.8, "kinetic_energy_and_motion": "O 65%, Si 35%; stretches Si–O"}, {"frequency_cm-1": 1093, "symmetry": "A1g", "allowed_in": "Raman", "gruneisen_parameter": 0.59, "slope_cm-1_per_GPa": 7.3, "kinetic_energy_and_motion": "O 61%, Si 39%; stretches Si–O"}, {"frequency_cm-1": 1101, "symmetry": "A1u", "allowed_in": "neither Raman nor infrared", "gruneisen_parameter": 0.61, "slope_cm-1_per_GPa": 7.6, "kinetic_energy_and_motion": "O 62%, Si 38%; stretches Si–O"}, {"frequency_cm-1": 1110, "symmetry": "Eu", "allowed_in": "infrared", "gruneisen_parameter": 0.58, "slope_cm-1_per_GPa": 7.3, "kinetic_energy_and_motion": "O 80%, Si 20%; stretches Si–O"}, {"frequency_cm-1": 1112, "symmetry": "Eg", "allowed_in": "Raman", "gruneisen_parameter": 0.58, "slope_cm-1_per_GPa": 7.3, "kinetic_energy_and_motion": "O 80%, Si 20%; stretches Si–O"}, {"frequency_cm-1": 1113, "symmetry": "B2u", "allowed_in": "neither Raman nor infrared", "gruneisen_parameter": 0.53, "slope_cm-1_per_GPa": 6.7, "kinetic_energy_and_motion": "O 85%; stretches Si–O"}, {"frequency_cm-1": 1113, "symmetry": "B2g", "allowed_in": "Raman", "gruneisen_parameter": 0.54, "slope_cm-1_per_GPa": 6.8, "kinetic_energy_and_motion": "O 85%; stretches Si–O"}, {"frequency_cm-1": 1154, "symmetry": "B1u", "allowed_in": "neither Raman nor infrared", "gruneisen_parameter": 0.6, "slope_cm-1_per_GPa": 7.8, "kinetic_energy_and_motion": "O 86%; stretches Si–O"}, {"frequency_cm-1": 1155, "symmetry": "B1g", "allowed_in": "Raman", "gruneisen_parameter": 0.61, "slope_cm-1_per_GPa": 7.9, "kinetic_energy_and_motion": "O 86%; stretches Si–O"}, {"frequency_cm-1": 1171, "symmetry": "Eu", "allowed_in": "infrared", "gruneisen_parameter": 0.58, "slope_cm-1_per_GPa": 7.7, "kinetic_energy_and_motion": "O 83%, Si 16%; stretches Si–O"}, {"frequency_cm-1": 1175, "symmetry": "Eg", "allowed_in": "Raman", "gruneisen_parameter": 0.59, "slope_cm-1_per_GPa": 7.9, "kinetic_energy_and_motion": "O 83%, Si 17%; stretches Si–O"}, {"frequency_cm-1": 1204, "symmetry": "A2u", "allowed_in": "infrared", "gruneisen_parameter": 0.52, "slope_cm-1_per_GPa": 7.1, "kinetic_energy_and_motion": "O 79%, Si 21%; stretches Si–O"}, {"frequency_cm-1": 1291, "symmetry": "A2g", "allowed_in": "neither Raman nor infrared", "gruneisen_parameter": 0.53, "slope_cm-1_per_GPa": 7.8, "kinetic_energy_and_motion": "O 72%, Si 28%; stretches Si–O"}], "bulk_modulus_GPa": 88, "percent_change_of_axes_for_1_percent_of_volume": {"a": 0.16, "c": 0.68}}, "structure": {"origin_choice": 2, "cell": {"a": 7.452, "c": 16.291}, "sites": [["Ba", "4b", 0.75, 0.25, 0], ["Cu", "4c", 0.25, 0.25, 0.0954], ["Si", "16g", 0.016, 0.0629, 0.3455], ["O", "8f", 0.527, 0.473, 0.25], ["O", "16g", 0.0006, 0.2218, 0.8637], ["O", "16g", 0.0283, 0.1178, 0.0911]], "relaxed_in": "r²SCAN", "starting_structure": "a measured one from the Crystallography Open Database"}, "ground_state": {"method": "r²SCAN", "program": "dft", "energy_above_hull_meV_per_atom": 4, "magnetic_order": "ferromagnetic", "kind_of_order_is_decided_in_this_method": false}, "notes_on_the_results": {"notes": ["The lines at 29, 33 and 37 cm⁻¹ would turn imaginary within the range of volume, so their slopes hold only close to the relaxed crystal.", "Its harmonic spectrum, by frozen waves, leaves it unsettled whether any mode is imaginary. The lowest came out at 10i cm⁻¹ at M.", "The remaining notes are on the crystal's structure and ground state.", "The magnetic order is undecided, since the lowest states are too close to rank with confidence.", "Without a U, the gap in r²SCAN of a compound with moments on an open d shell can be several times too narrow."]}, "run_times": {"this_property": ["r²SCAN relaxation in a fixed cell, 5 runs (64 atoms, 75 k-points, spin-polarised): from 71 s (2 steps) to 2.4 min (5 steps) on 16 vCPUs (AMD EPYC), summing to 8.8 min.", "r²SCAN finite-difference Γ-point phonons with their ground state, 3 runs (64 atoms, 16 k-points, spin-polarised): 9.0 to 26 min each on 16 vCPUs, summing to 44 min.", "Together these used 14 vCPU-hours."]}}